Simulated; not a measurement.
{"formula": "SiC", "space_group": "F-43m", "property": "the optical frequencies, with the atoms that move in each", "method": {"name": "lattice dynamics at Γ, starting from the crystal as relaxed in AM05", "program": "VASP 6.6.1", "run_in": "AM05", "as_run": ["VASP calculated the vibrations at Γ from displacements in AM05, for the relaxed crystal."], "in_general": "The harmonic frequencies at the zone centre of the primitive cell are calculated in the ground state's own method and magnetic order, for a metal or an insulator. They leave out the longitudinal shift, anharmonicity and the rest of the zone, so they can't show that a crystal is stable. Against 15 or more crystals' measurements, r²SCAN's and HSE06's highest frequency was typically 2 or 3% off, more if soft. Our DFT code gives the force constants, or VASP the forces on displaced atoms, from which our own scripts take them. The scripts impose the crystal's symmetry and the acoustic sum rule, and find the modes."}, "notes": ["VASP calculated the vibrations at Γ from displacements in AM05, for the relaxed crystal."], "structure": {"cell": {"a": 4.356}, "sites": [["Si", "4a", 0, 0, 0], ["C", "4c", 0.25, 0.25, 0.25]], "relaxed_in": "AM05", "starting_structure": "a measured one from the Crystallography Open Database"}, "values": {"lowest_optical_vibration_at_Γ_in_cm⁻¹": 788, "highest_vibration_at_Γ_without_the_longitudinal_shift_in_cm⁻¹": 788}, "notes_on_the_results": {"notes": ["Optical vibrations at Γ in cm⁻¹: 788 (×3). Its kinetic energy is 70% C and 30% Si. In a polar crystal these are the transverse frequencies.", "Each element's frequency in cm⁻¹, if one of its atoms moved in every primitive cell, all in step, with the other atoms held, as a root mean square over sites and directions: Si 431 and C 660. That leaves out the forces between an atom and its own copies, the nearest 3.1 Å away, so an atom that moved alone could be far faster. The root mean square of all the frequencies at Γ, with the three acoustic ones as zero, is 557 cm⁻¹."]}, "run_times": {"this_calculation": ["VASP, AM05 forces in one displaced cell for Γ phonons, 2 runs (2 atoms, 432 k-points): 12 to 14 s each on 16 vCPUs (AMD EPYC)."]}}